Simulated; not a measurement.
{"formula": "MgPt8In2", "space_group": "Immm", "property": "electric field gradients and quadrupole couplings", "method": {"name": "r²SCAN", "program": "dft", "known_error": "These runs use's own PAW data, which differ from the ground state's."}, "notes": ["The gradients are for atoms at rest. Vzz is the tensor's principal value of largest size. A coupling is the size of eQVzz/h, for the isotope's tabulated quadrupole moment Q (Stone, IAEA, INDC(NDS)-0833, 2021). A site's number counts its element's sites in the structure's order.", "Spin–orbit coupling is left out, which can move the gradients at and beside Pt and In. In our tests it moved some heavy elements' by next to nothing, and Bi's in Bi₂Se₃ by over half."], "caution": "Some of these results are doubtful; see the notes after them.", "values": {"sites": {"Mg": {"Vzz_1e21_V_per_m2": -0.36, "asymmetry": 0.3, "isotope": "25Mg", "quadrupole_coupling_size_MHz": 1.71, "highest_NQR_line_MHz": 0.505}, "Pt1": {"Vzz_1e21_V_per_m2": -11.3, "asymmetry": 0.73, "Vzz_axis": "along c"}, "Pt2": {"Vzz_1e21_V_per_m2": -7.72, "asymmetry": 0.12, "Vzz_axis": "along b"}, "Pt3": {"Vzz_1e21_V_per_m2": 9.63, "asymmetry": 0.37, "Vzz_axis": "at 76° to its shortest bond (to Pt)"}, "In": {"Vzz_1e21_V_per_m2": -9.56, "asymmetry": 0.38, "isotope": "115In", "quadrupole_coupling_size_MHz": 178, "highest_NQR_line_MHz": 29.4}}}, "structure": {"cell": {"a": 3.884, "b": 8.014, "c": 11.869}, "sites": [["Mg", "2a", 0, 0, 0], ["Pt", "4h", 0, 0.2615, 0.5], ["Pt", "4j", 0.5, 0, 0.1704], ["Pt", "8l", 0, 0.2487, 0.1661], ["In", "4i", 0, 0, 0.3524]], "relaxed_in": "r²SCAN", "starting_structure": "a calculated one from the Alexandria database"}, "ground_state": {"method": "r²SCAN", "program": "dft", "energy_above_hull_meV_per_atom": 69, "magnetic_order": "none"}, "notes_on_the_results": {"notes": ["By Löwdin's projections in the DFT code, Pt1's d orbitals hold 9.11 electrons, and dxy + dx²−y² − (dxz + dyz)/2 − dz² is +0.13, with z along the axis of Vzz; Pt2's d orbitals hold 9.08 electrons, and dxy + dx²−y² − (dxz + dyz)/2 − dz² is +0.08, with z along the axis of Vzz; Pt3's d orbitals hold 9.07 electrons, and dxy + dx²−y² − (dxz + dyz)/2 − dz² is −0.07, with z along the axis of Vzz. These counts move charge from anions to cations, so they compare only between sites with like neighbours, and to about 0.03 electron. A positive imbalance makes Vzz more positive, but uneven p orbitals, which aren't counted, often outweigh it.", "The gradient at Pt1, Pt2 and Pt3 is what is left of large parts that cancel.", "At Mg and In, a coarser mesh of k-points may change the gradient by up to a quarter, or by 0.04 × 10²¹ V/m² where it is small.", "We haven't compared a gradient at Pt1, Pt2 and Pt3 with measurement, so the known error doesn't cover it."]}, "run_times": {"this_property": ["r²SCAN single point with electric field gradients (11 atoms, 1,080 k-points): 82 s on 4 vCPUs (Intel Xeon).", "r²SCAN single point with electric field gradients on a coarser k-mesh as a check (11 atoms, 540 k-points): 1.8 min on 4 vCPUs (Intel Xeon).", "r²SCAN single point (11 atoms, 540 k-points): 10 s on 16 vCPUs (AMD EPYC).", "Together these used 15 vCPU-minutes."]}}